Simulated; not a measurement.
{"formula": "CuFeAlO4", "space_group": "C222_1", "property": "effective masses", "method": {"name": "r²SCAN+U without spin–orbit coupling or phonons, as the bare bands' conductivity masses, averaged over each edge's carriers at 300 K", "program": "The DFT code and BoltzTraP2 26.3.1"}, "notes": ["A carrier's mass is the harmonic mean over directions.", "The distance to the next band is the least at one k-point, among the states within 0.1 eV of the edge.", "The moments are held in their order, which a real crystal may have lost at 300 K. Another order, even of nearly the same energy, can halve or double a heavy mass.", "Values are capped at 50 mₑ. A heavier mass is only rough, and the interpolation's noise can make it far too light.", "These masses can depend strongly on the U, and with the same U two codes differed by a quarter in one of our tests. Real carriers in such a crystal may hop as small polarons, which are left out.", "Coordinates of k are in the reciprocal axes of the conventional cell.", "The remaining notes are on the crystal's structure and ground state.", "r²SCAN binds monovalent Cu in oxides too weakly against divalent Cu and the metal, by about 0.1 eV for each Cu atom in our test against measurement. So it makes Cu₂O unstable against CuO and Cu, though the real one is stable.", "r²SCAN+U can choose the wrong magnetic order, or give one to a crystal that really has none."], "caution": "Some of these results are doubtful; see the notes after them.", "values": {"electron_mass_mₑ": 14, "electron_masses_by_direction_mₑ": {"along a": 7.2, "along c": 16, "along b": "over 50"}, "electron_density_of_states_mass_mₑ": 15, "effective_density_of_conduction_states_at_300_K_per_cm3": 1.5e+21, "conduction_bottom_at": "near k = (0.55, 0, 0)", "distance_to_the_next_conduction_band_of_its_spin_eV": 0.01, "hole_mass_mₑ": 6.2, "hole_masses_by_direction_mₑ": {"along b": 3.8, "along a": 7.7, "along c": 11}, "hole_density_of_states_mass_mₑ": 5.9, "effective_density_of_valence_states_at_300_K_per_cm3": 3.6e+20, "valence_top_at": "Γ", "distance_to_the_next_valence_band_of_its_spin_eV": 0.06}, "structure": {"cell": {"a": 8.036, "b": 8.637, "c": 8.12}, "sites": [["Cu", "8c", 0.1222, 0.1219, 0.1227], ["Fe", "8c", 0.131, 0.3691, 0.3735], ["Al", "4a", 0.754, 0, 0], ["Al", "4b", 0, 0.7352, 0.25], ["O", "8c", 0.12, 0.1285, 0.375], ["O", "8c", 0.1214, 0.3902, 0.1312], ["O", "8c", 0.126, 0.1457, 0.877], ["O", "8c", 0.1324, 0.3836, 0.6209]], "relaxed_in": "r²SCAN+U (U = 2.5 eV on Fe)", "starting_structure": "a calculated one from the Open Quantum Materials Database"}, "ground_state": {"method": "r²SCAN+U", "program": "dft", "energy_above_hull_meV_per_atom": 98, "magnetic_order": "antiferromagnetic"}, "notes_on_the_results": {"notes": ["Electrons, whose edge lies at a point near k = (0.55, 0, 0): 7.23 mₑ along a, 16.1 along c and 64 along b, with a harmonic mean of 13.9. Their density-of-states mass, with all bands and valleys, is 15.2 mₑ. At the edge's own wavevector, the next band of its spin lies 0.06 eV higher. Among the states within 0.1 eV of the edge, that vertical distance falls to about 0.01 eV.", "HSE06 puts the conduction bottom at Γ, so the electrons' masses may differ from these.", "The gap of these bands, 1.15 eV, is well under HSE06's, 3.28, but HSE06 can overstate the gaps of such compounds, so either may be the nearer.", "The remaining notes are on the crystal's structure and ground state.", "The crystal's relaxation began in space group P4_122 with 28 atoms in the primitive cell, and didn't keep that symmetry.", "The crystal has moments on Cu, which has no U, and in our tests on such compounds the gap in r²SCAN+U was typically a third of HSE06's."], "on_the_method": {"known_error": "We have no test on magnets or on bands as narrow as its electrons' and holes', whose masses depend strongly on the functional and the U, and whose real carriers often hop as small polarons."}}, "run_times": {"this_property": ["r²SCAN+U single point with band energies, 5 runs (28 atoms, 150 k-points, spin-polarised): from 47 s (bands at 1 k-point) to 3.8 min (bands at 320 k-points) on 16 vCPUs, summing to 11 min.", "BoltzTraP2, band interpolation and Boltzmann transport (28 atoms, 12 bands, 300 irreducible k-points): 5 s on 4 vCPUs (AMD EPYC).", "Together these used 3.0 vCPU-hours."]}}